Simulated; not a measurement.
{"defect": "a vacancy of N", "place": "5.8 Å into the Al₀.₂₅Ga₀.₇₅N from interface 2, the N face, (000-1), of Al₀.₂₅Ga₀.₇₅N under SiO₂", "stack": "SiO₂ on the polar faces of Al₀.₂₅Ga₀.₇₅N", "series": ["the N vacancy in a stack of SiO₂ on the polar faces of Al₀.₂₅Ga₀.₇₅N, by its depth at interface 2, the N face, (000-1), of Al₀.₂₅Ga₀.₇₅N under SiO₂"], "model": "The clean cell has 266 atoms and is 11.5 × 11.5 Å in the plane. It repeats 12 Å of Al₀.₂₅Ga₀.₇₅N and 13 Å of amorphous SiO₂, with no vacuum. In the plane the Al₀.₂₅Ga₀.₇₅N has r²SCAN's lattice constant of GaN (a = 3.184 Å). About a quarter of each plane's cations are Al, at random, but its band edges are an ordered alloy's. The film is one small, fully bonded network of about 2.3 g/cm³, which stands in for the glass. Interface 1 has nine Ga–O and three Al–O bonds to the film. Interface 2 has seven N–Si and four N–Ga bonds to the film, with four Ga atoms in the film beside it. Both faces' bonding was chosen by counting electrons, to fill every bond and to offset the crystal's polarisation. The cell has one threefold Al atom and three threefold O atoms. The cell began with the bonds of a model of SiO₂ on the polar faces of GaN. That is one of 48 networks that were annealed by switching bonds under a model of springs, with six H atoms on chosen sorts of site. The learned potential PET-MAD relaxed the lowest, and r²SCAN chose among eight for a low energy, a clean gap, a small field in the channel and a usual density. The cell was aged until 47 anneals and pushes with PET-MAD proposed nothing that r²SCAN put 0.01 eV lower. r²SCAN then relaxed its atoms and its period. A real interface has many local structures, and this is only one.", "method": "Plane-wave PAW DFT in our DFT code, with waves that fade out about a cutoff of 510 eV and end at 561, the one k-point (¼, ¼, ¼) and 0.01 eV of Gaussian smearing. The meta-GGA r²SCAN and the screened hybrid HSE06 each relaxed all the atoms, at a fixed lattice. The learned potential PET-MAD, which knows no charge, relaxed 86 starts near this site and proposed 30 forms. Rough neutral single points, and then the relaxed states' orbitals, suggested which charges could be stable with the Fermi level between about -0.2 and 4.0 eV on HSE06's scale below. No charge past ±4 was tried, nor past ±2 in a cell that differs from the clean one only by an O atom or an added H. r²SCAN relaxed the likeliest forms, and some that were built by rule, with the charge +3, +2, +1, 0, −1, −2, −3 or −4. In each charge that it held, it also relaxed any new form among the lowest two that another learned potential found from those forms and 32 or more distortions. That search had two rounds, whose starts and forms are counted together, repeats included. The second had more and other distortions, and handed up to twice as many forms to r²SCAN. Forms in which two of the alloy's own unlike atoms had changed places were dropped, and the lowest were relaxed again with those changed back. In the end, in the model of the images, one Gaussian and its dipole were replaced, unless that gave a lower energy, by three Gaussian charges of either sign, at the defect's centre and 4 Å above and below it, which add up to its own and are fitted to the far atoms' potential. The forms were then ranked again. HSE06 relaxed the lowest of them and further starts, with the charge +3, +2, +1, 0, −1 or −2. Each charge's lowest state was then solved again, in every functional, with a free spin and a search for lower electronic states. A charge counts only if it stays at the defect. Its periodic images are removed by this study's own solution of Komsa and Pasquarello's model, with a Gaussian charge and a fitted dipole between layers of calculated permittivity, lined up at the far atoms. As a check, HSE06 relaxed each state again in a cell of twice the area, without that search. A layer's band edges are calculated apart, in the same functional on a k-mesh, and lined up by the potential at its inner atoms. They are the bulk material's, and lack a thin layer's confinement, though a monolayer's are those of the lone sheet. A crystal's have r²SCAN's shift from spin–orbit coupling, which nothing else has, and a glass's lie in the tails of its bands. No energy has vibrations or temperature.", "known_errors": "Against 10 measured levels of dangling bonds at Si and SiC under SiO₂, HSE06 was 0.58 eV off on average (28% of the gap). That failed our check, as it did no better between like cases than predicting no change. On Si its +1/0 levels were on average 0.31 eV too low (28%), and its 0/−1 levels 0.13 eV too high (12%). On SiC those of a C adatom over a second-layer C, which may not be the measured centre, were 2.01 eV too high (62%). On the hollow site, which was tried afterwards, its +1/0 level was 0.43 eV too low (13%), and its 0/−1 level 0.92 eV too high (28%). Against 46 measured levels of main-group defects in bulk crystals, placed in the middle of such stacks' channels, HSE06 gave a value for 43, and was 0.13 eV off on average (7% of the gap). That missed our marks, but beat predicting no change between like cases. Against 24 measured levels of transition metals placed likewise, HSE06 was 0.18 eV off on average (13% of the gap). That passed our check. Against 9 measured levels in insulators, which are less surely assigned, HSE06 gave a value for 7, and was 0.54 eV off on average (8% of the insulator's calculated gap), mostly too low. That missed our marks, but beat predicting no change between like cases. Against 36 measured valence offsets at insulators, HSE06 was 0.73 eV off on average (36% of their size), mostly too low. That missed our marks, but beat predicting no change between like cases. HSE06's isotropic hyperfine couplings were a median of 22% from 9 measured ones. That missed our marks, but beat predicting no change between like cases. This stack's HSE06 barrier for holes from Al₀.₂₅Ga₀.₇₅N into amorphous SiO₂, at its (0001) face, is 2.27 eV (70%) under one laboratory's measurement. A 4×4 k-mesh moved r²SCAN's formation energies of seven defects by up to 0.03 eV (about 1%) in a stack on Si that is 12 Å wide, and a Si vacancy's by 0.18 eV (about 5%) in one of 11 Å. The search for forms had one round unless the method says two, and it can miss a lower one, above all in a glass. After one round, a harder search put some charge over 0.1 eV lower in r²SCAN in 18 of 70 random defects, by 0.55 eV on average (19% of those formation energies) and up to 1.3. After two, a third round did so in 8 of 50 others, by 0.47 eV on average (23% of those formation energies) and up to 1.0. A state with fewer than two unpaired electrons had our DFT code's light search for lower electronic states, and its standard one lowered none of 180 such states. In 139 defects, VASP's r²SCAN levels on the same structures differed by 0.02 eV on average (0.8% of the first layer's HSE06 gap).", "conventions": "Edges, levels and orbitals count from each functional's own valence edge of Al₀.₂₅Ga₀.₇₅N, where that layer comes nearest to the defect. A formation energy has the Fermi level there, and exchanges atoms with N₂ molecules. Atoms keep their numbers in the clean stack. The near atoms' places count from the defect's centre, with z across the layers. Each is at its periodic image nearest that, so a bond may cross the cell's edge. An IAO charge is an atom's charge in our DFT code's intrinsic atomic orbitals. A distortion includes any shift of whole layers against each other, which so small a cell can exaggerate.", "the_site_in_the_clean_stack_in_HSE06": {"atoms": [{"atom": "N71", "bonds_angstrom": ["Al 1.890", "Al 1.911", "Ga 1.959", "Ga 1.961"], "bond_angles_degrees": [105.9, 108.4, 108.7, 110.5, 111.5, 111.7], "iao_charge": -0.96}], "distances_between_its_neighbours_angstrom": [3.12, 3.13, 3.13, 3.15, 3.18, 3.2]}, "band_edges_eV": {"HSE06": {"Al₀.₂₅Ga₀.₇₅N": {"valence": 0.0, "conduction": 3.72}, "amorphous SiO₂": {"valence": -0.96, "conduction": 6.51}}, "HISS": {"Al₀.₂₅Ga₀.₇₅N": {"valence": 0.0, "conduction": 4.6}, "amorphous SiO₂": {"valence": -1.17, "conduction": 7.38}}, "TASK": {"Al₀.₂₅Ga₀.₇₅N": {"valence": 0.0, "conduction": 3.68}, "amorphous SiO₂": {"valence": -0.81, "conduction": 7.69}}, "r²SCAN": {"Al₀.₂₅Ga₀.₇₅N": {"valence": 0.0, "conduction": 2.9}, "amorphous SiO₂": {"valence": -0.65, "conduction": 5.71}}, "G₀W₀ from HSE06, in the bulk crystal, on HSE06's scale, with no like correction to the defect's levels": {"known_error": "G₀W₀'s edges aren't shown to be better than the hybrids'. It has no vertex terms or vibrations, its gap of Si is 1.41 eV, or 26% over the 1.12 measured at room temperature, and a start from r²SCAN made seven crystals' gaps 6 to 15% narrower.", "Al₀.₂₅Ga₀.₇₅N": {"valence": -0.83, "conduction": 3.65}}}, "lowest held charges as the Fermi level rises through the gap of Al₀.₂₅Ga₀.₇₅N": {"HSE06": ["+3", "+1", "0", "−1"], "HISS": ["+3", "+1", "0", "−1"], "TASK": ["+3", "+1", "0", "−1"], "r²SCAN": ["+3", "+1", "0"]}, "charge_transition_levels": [{"charges": "+3/+2", "eV": {"HSE06": 0.68, "HISS": 1.09, "TASK": 0.25, "r²SCAN": 0.09}, "against Al₀.₂₅Ga₀.₇₅N": {"in the gap": ["HSE06", "HISS", "TASK", "r²SCAN"]}, "in_HSE06": {"both_charges_can_be_the_lowest": false, "mass_weighted_distortion_angstrom_root_u": 3.7, "note": "The two charges differ in their bonds, so the distortion and any relaxation energy include that rebonding, which may have a barrier.", "from the edges of Al₀.₂₅Ga₀.₇₅N, eV": {"over_valence": 0.68, "under_conduction": 3.04}, "from the edges of amorphous SiO₂, eV": {"over_valence": 1.64, "under_conduction": 5.83}, "at the fixed atoms of charge +3": {"vertical_level_eV": 1.78, "relaxation_energy_eV": 1.1}, "at the fixed atoms of charge +2": {"vertical_level_eV": -0.28, "relaxation_energy_eV": 0.95}, "eV in a cell of twice the area": 0.74}}, {"charges": "+3/+1", "eV": {"HSE06": 0.63, "HISS": 1.06, "TASK": 0.17, "r²SCAN": 0.09}, "against Al₀.₂₅Ga₀.₇₅N": {"in the gap": ["HSE06", "HISS", "TASK", "r²SCAN"]}, "in_HSE06": {"both_charges_can_be_the_lowest": true, "mass_weighted_distortion_angstrom_root_u": 7.4, "note": "The two charges differ in their bonds, so the distortion and any relaxation energy include that rebonding, which may have a barrier.", "from the edges of Al₀.₂₅Ga₀.₇₅N, eV": {"over_valence": 0.63, "under_conduction": 3.09}, "from the edges of amorphous SiO₂, eV": {"over_valence": 1.59, "under_conduction": 5.88}, "eV in a cell of twice the area": 0.68}}, {"charges": "+2/+1", "eV": {"HSE06": 0.59, "HISS": 1.03, "TASK": 0.1, "r²SCAN": 0.08}, "against Al₀.₂₅Ga₀.₇₅N": {"in the gap": ["HSE06", "HISS", "TASK", "r²SCAN"]}, "in_HSE06": {"both_charges_can_be_the_lowest": false, "mass_weighted_distortion_angstrom_root_u": 3.9, "from the edges of Al₀.₂₅Ga₀.₇₅N, eV": {"over_valence": 0.59, "under_conduction": 3.13}, "from the edges of amorphous SiO₂, eV": {"over_valence": 1.55, "under_conduction": 5.92}, "at the fixed atoms of charge +2": {"vertical_level_eV": 1.73, "relaxation_energy_eV": 1.14}, "at the fixed atoms of charge +1": {"vertical_level_eV": -0.3, "relaxation_energy_eV": 0.89}, "eV in a cell of twice the area": 0.61}}, {"charges": "+1/0", "eV": {"HSE06": 3.32, "HISS": 3.85, "TASK": 2.96, "r²SCAN": 2.68}, "against Al₀.₂₅Ga₀.₇₅N": {"in the gap": ["HSE06", "HISS", "TASK", "r²SCAN"]}, "in_HSE06": {"both_charges_can_be_the_lowest": true, "mass_weighted_distortion_angstrom_root_u": 3.1, "from the edges of Al₀.₂₅Ga₀.₇₅N, eV": {"over_valence": 3.32, "under_conduction": 0.4}, "from the edges of amorphous SiO₂, eV": {"over_valence": 4.28, "under_conduction": 3.19}, "at the fixed atoms of charge +1": {"vertical_level_eV": 4.04, "relaxation_energy_eV": 0.71}, "at the fixed atoms of charge 0": {"vertical_level_eV": 2.47, "relaxation_energy_eV": 0.85}, "eV in a cell of twice the area": 3.34}}, {"charges": "0/−1", "eV": {"HSE06": 3.67, "TASK": 3.38, "r²SCAN": 3.1}, "against Al₀.₂₅Ga₀.₇₅N": {"in the gap": ["HSE06", "HISS", "TASK"], "over the conduction edge": ["r²SCAN"]}, "in_HSE06": {"both_charges_can_be_the_lowest": true, "from the edges of Al₀.₂₅Ga₀.₇₅N, eV": {"over_valence": 3.67, "under_conduction": 0.05}, "from the edges of amorphous SiO₂, eV": {"over_valence": 4.64, "under_conduction": 2.84}, "at the fixed atoms of charge 0": {"vertical_level_eV": 4.39, "relaxation_energy_eV": 0.71}, "at the fixed atoms of charge −1": {"vertical_level_eV": 2.88, "relaxation_energy_eV": 0.79}, "eV in a cell of twice the area": 3.67}}], "U = E(q+1) + E(q−1) − 2E(q), in eV, by q": {"+2": {"HSE06": -0.09, "HISS": -0.07, "TASK": -0.15, "r²SCAN": -0.01}, "+1": {"HSE06": 2.74, "HISS": 2.83, "TASK": 2.86, "r²SCAN": 2.6}, "0": {"HSE06": 0.35, "HISS": 0.35, "TASK": 0.42, "r²SCAN": 0.42}, "−1": {"r²SCAN": 0.68}}, "charge_states": [{"charge": "+3", "formation_energy_eV": {"HSE06": 0.42, "HISS": -0.45, "r²SCAN": 2.31}, "in_HSE06": {"net_spin_moment_mu_B": 0, "atoms": [{"atom": "Al84", "bonds_angstrom": {"N72": 1.817, "N99": 1.826, "N66": 1.831}, "bond_angles_degrees": [117.2, 119.8, 120.1], "iao_charge": 1.11, "iao_charge_in_the_clean_stack": 1.07}, {"atom": "Al56", "bonds_angstrom": {"N39": 1.844, "N42": 1.852, "N38": 1.858, "N11": 2.154}, "bond_angles_degrees": [93.9, 95.9, 96.0, 117.5, 119.8, 120.1], "iao_charge": 1.1, "iao_charge_in_the_clean_stack": 1.07}, {"atom": "Ga87", "bonds_angstrom": {"N73": 1.872, "N102": 1.873, "N74": 1.875}, "bond_angles_degrees": [117.3, 118.6, 120.0], "iao_charge": 0.89, "iao_charge_in_the_clean_stack": 0.85}, {"atom": "Ga83", "bonds_angstrom": {"N68": 1.874, "N65": 1.885, "N98": 1.892}, "bond_angles_degrees": [115.5, 119.8, 121.3], "iao_charge": 0.89, "iao_charge_in_the_clean_stack": 0.85}], "distances_across_the_defect_angstrom": {"Ga87–Ga83": 3.81, "Al84–Ga83": 3.85, "Al84–Ga87": 3.85, "Al84–Al56": 4.21, "Al56–Ga83": 4.26, "Al56–Ga87": 4.27}, "new_bonds_angstrom": {"N11–Al56": 2.15}, "largest_move_of_a_host_atom_angstrom": {"within 5 Å": 0.84, "beyond": 0.28}, "localised_orbitals": [{"eV": 1.62, "spin": "both", "filling": 0.0, "share_on_the_near_atoms": 0.85, "largest_shares": {"Ga83": 0.18, "Ga87": 0.17, "Al84": 0.15, "N102": 0.04}}, {"eV": 3.98, "spin": "both", "filling": 0.0, "share_on_the_near_atoms": 0.47, "largest_shares": {"Al84": 0.09, "Ga87": 0.08, "Ga83": 0.06, "N73": 0.03}}, {"eV": 4.08, "spin": "both", "filling": 0.0, "share_on_the_near_atoms": 0.49, "largest_shares": {"Ga83": 0.11, "Ga87": 0.11, "N65": 0.04, "Al84": 0.04}}], "included_correction_for_periodic_images_eV": 1.14, "near_atoms_angstrom": {"Al84": [-1.58, 1.52, 0.83], "Ga87": [2.16, 0.58, 0.88], "Ga83": [-0.48, -2.17, 0.9], "Al56": [0.0, -0.04, -2.75], "N66": [-3.01, 0.72, 0.02], "N72": [-0.81, 2.99, 0.09], "N65": [-2.15, -2.25, 0.03], "N99": [-1.25, 1.2, 2.6], "N42": [1.78, 0.46, -2.57], "N38": [-0.41, -1.84, -2.55], "N74": [2.21, 2.27, 0.08], "N68": [0.92, -3.05, 0.04], "N39": [-1.33, 1.24, -2.62], "N73": [3.13, -0.79, 0.06], "N102": [1.73, 0.45, 2.7], "N98": [-0.36, -1.8, 2.75], "Al116": [0.0, -0.02, 3.4], "N11": [0.02, -0.13, -4.9]}}, "change of HSE06's formation energy in a cell of twice the area, eV": -0.12}, {"charge": "+2", "formation_energy_eV": {"HSE06": 1.1, "HISS": 0.64, "r²SCAN": 2.4}, "in_HSE06": {"net_spin_moment_mu_B": 1, "atoms": [{"atom": "Al84", "bonds_angstrom": {"N72": 1.846, "N99": 1.852, "N66": 1.863}, "bond_angles_degrees": [113.9, 116.0, 116.7], "iao_charge": 1.0, "iao_charge_in_the_clean_stack": 1.07}, {"atom": "Al56", "bonds_angstrom": {"N39": 1.838, "N42": 1.84, "N38": 1.844}, "bond_angles_degrees": [118.8, 120.6, 120.6], "iao_charge": 1.09, "iao_charge_in_the_clean_stack": 1.07}, {"atom": "Ga87", "bonds_angstrom": {"N102": 1.906, "N73": 1.908, "N74": 1.913}, "bond_angles_degrees": [112.8, 114.7, 115.9], "iao_charge": 0.75, "iao_charge_in_the_clean_stack": 0.85}, {"atom": "Ga83", "bonds_angstrom": {"N68": 1.91, "N65": 1.926, "N98": 1.93}, "bond_angles_degrees": [111.5, 115.5, 117.1], "iao_charge": 0.75, "iao_charge_in_the_clean_stack": 0.85}], "distances_across_the_defect_angstrom": {"Ga87–Ga83": 3.4, "Al84–Ga83": 3.45, "Al84–Ga87": 3.46, "Al84–Al56": 3.88, "Al56–Ga83": 3.9, "Al56–Ga87": 3.91}, "largest_move_of_a_host_atom_angstrom": {"within 5 Å": 0.64, "beyond": 0.17}, "hirshfeld_spins": {"Ga83": 0.18, "Ga87": 0.17, "Al84": 0.16, "Al56": 0.05}, "hyperfine_couplings_MHz": [{"atom": "Ga83", "isotope": "Ga-69", "isotropic": 143.6, "principal_values": [106.2, 106.6, 218.1]}, {"atom": "Ga87", "isotope": "Ga-69", "isotropic": 86.9, "principal_values": [52.7, 52.9, 155.1]}, {"atom": "Al84", "isotope": "Al-27", "isotropic": 39.3, "principal_values": [28.3, 28.5, 61.0]}, {"atom": "N102", "isotope": "N-14", "isotropic": 5.1, "principal_values": [2.6, 2.6, 9.9]}], "localised_orbitals": [{"eV": 0.0, "spin": "up", "filling": 1.0, "share_on_the_near_atoms": 0.82, "largest_shares": {"Ga83": 0.16, "Ga87": 0.15, "Al84": 0.14, "N102": 0.05}}, {"eV": 1.52, "spin": "down", "filling": 0.0, "share_on_the_near_atoms": 0.85, "largest_shares": {"Ga83": 0.18, "Ga87": 0.17, "Al84": 0.14, "Al56": 0.05}}, {"eV": 3.51, "spin": "up", "filling": 0.0, "share_on_the_near_atoms": 0.59, "largest_shares": {"Ga83": 0.16, "Ga87": 0.15, "N74": 0.05, "N65": 0.04}}, {"eV": 3.81, "spin": "up", "filling": 0.0, "share_on_the_near_atoms": 0.66, "largest_shares": {"Al84": 0.15, "Ga83": 0.1, "Ga87": 0.1, "Al56": 0.07}}], "included_correction_for_periodic_images_eV": 0.53, "near_atoms_angstrom": {"Al84": [-1.42, 1.37, 0.77], "Ga83": [-0.43, -1.93, 0.82], "Ga87": [1.93, 0.52, 0.81], "Al56": [0.01, -0.03, -2.55], "N66": [-3.0, 0.72, 0.02], "N72": [-0.81, 2.98, 0.1], "N65": [-2.15, -2.25, 0.03], "N99": [-1.24, 1.21, 2.61], "N42": [1.78, 0.47, -2.56], "N38": [-0.41, -1.83, -2.54], "N74": [2.2, 2.27, 0.09], "N39": [-1.33, 1.23, -2.6], "N68": [0.92, -3.04, 0.04], "N73": [3.11, -0.78, 0.06], "N102": [1.72, 0.46, 2.7], "N98": [-0.36, -1.78, 2.75], "Al116": [0.01, -0.01, 3.4]}}, "change of HSE06's formation energy in a cell of twice the area, eV": -0.06}, {"charge": "+1", "formation_energy_eV": {"HSE06": 1.68, "HISS": 1.67, "r²SCAN": 2.48}, "in_HSE06": {"net_spin_moment_mu_B": 0, "atoms": [{"atom": "Al84", "bonds_angstrom": {"N72": 1.869, "N99": 1.874, "N66": 1.889}, "bond_angles_degrees": [110.8, 113.2, 113.5], "iao_charge": 0.94, "iao_charge_in_the_clean_stack": 1.07}, {"atom": "Al56", "bonds_angstrom": {"N42": 1.852, "N38": 1.857, "N39": 1.861}, "bond_angles_degrees": [115.4, 115.9, 116.3], "iao_charge": 1.01, "iao_charge_in_the_clean_stack": 1.07}, {"atom": "Ga87", "bonds_angstrom": {"N102": 1.949, "N73": 1.95, "N74": 1.959}, "bond_angles_degrees": [108.2, 109.4, 110.8], "iao_charge": 0.64, "iao_charge_in_the_clean_stack": 0.85}, {"atom": "Ga83", "bonds_angstrom": {"N68": 1.95, "N65": 1.972, "N98": 1.979}, "bond_angles_degrees": [107.5, 110.3, 111.6], "iao_charge": 0.63, "iao_charge_in_the_clean_stack": 0.85}], "distances_across_the_defect_angstrom": {"Ga87–Ga83": 3.06, "Al84–Ga83": 3.18, "Al84–Ga87": 3.18, "Al56–Ga83": 3.38, "Al56–Ga87": 3.4, "Al84–Al56": 3.44}, "largest_move_of_a_host_atom_angstrom": {"within 5 Å": 0.24, "beyond": 0.05}, "localised_orbitals": [{"eV": -0.03, "spin": "both", "filling": 1.0, "share_on_the_near_atoms": 0.75, "largest_shares": {"Ga83": 0.13, "Ga87": 0.12, "Al84": 0.1, "Al56": 0.07}}, {"eV": 3.78, "spin": "both", "filling": 0.0, "share_on_the_near_atoms": 0.63, "largest_shares": {"Ga83": 0.18, "Ga87": 0.11, "Al56": 0.05, "Al84": 0.05}}, {"eV": 3.9, "spin": "both", "filling": 0.0, "share_on_the_near_atoms": 0.68, "largest_shares": {"Al56": 0.17, "Ga87": 0.13, "Al84": 0.07, "Ga83": 0.06}}, {"eV": 4.25, "spin": "both", "filling": 0.0, "share_on_the_near_atoms": 0.37, "largest_shares": {"Al84": 0.07, "Ga87": 0.06, "Ga83": 0.05, "Ga142": 0.04}}], "included_correction_for_periodic_images_eV": 0.14, "near_atoms_angstrom": {"Ga83": [-0.38, -1.75, 0.74], "Ga87": [1.74, 0.46, 0.74], "Al84": [-1.33, 1.28, 0.73], "Al56": [0.02, -0.04, -2.15], "N72": [-0.81, 2.97, 0.1], "N66": [-2.99, 0.71, 0.03], "N65": [-2.15, -2.24, 0.03], "N39": [-1.31, 1.21, -2.56], "N42": [1.76, 0.46, -2.53], "N99": [-1.24, 1.21, 2.6], "N38": [-0.4, -1.81, -2.51], "N74": [2.19, 2.25, 0.09], "N68": [0.91, -3.03, 0.04], "N73": [3.1, -0.78, 0.07], "N102": [1.71, 0.45, 2.69], "N98": [-0.35, -1.77, 2.72], "Al116": [0.01, -0.02, 3.39]}}, "change of HSE06's formation energy in a cell of twice the area, eV": -0.03}, {"charge": "0", "formation_energy_eV": {"HSE06": 5.0, "HISS": 5.52, "r²SCAN": 5.16}, "in_HSE06": {"net_spin_moment_mu_B": 1, "atoms": [{"atom": "Al84", "bonds_angstrom": {"N72": 1.885, "N66": 1.907, "N99": 1.938}, "bond_angles_degrees": [106.6, 108.9, 113.0], "iao_charge": 0.86, "iao_charge_in_the_clean_stack": 1.07}, {"atom": "Al56", "bonds_angstrom": {"N39": 1.894, "N42": 1.902, "N38": 1.912}, "bond_angles_degrees": [107.6, 113.6, 114.5], "iao_charge": 0.84, "iao_charge_in_the_clean_stack": 1.07}, {"atom": "Ga87", "bonds_angstrom": {"N73": 1.968, "N102": 1.969, "N74": 2.021, "Ga83": 2.833}, "bond_angles_degrees": [92.8, 94.7, 104.4, 105.7, 111.3, 145.9], "iao_charge": 0.59, "iao_charge_in_the_clean_stack": 0.85}, {"atom": "Ga83", "bonds_angstrom": {"N68": 1.966, "N98": 2.002, "N65": 2.037, "Ga87": 2.833}, "bond_angles_degrees": [93.8, 94.6, 104.1, 108.1, 111.4, 143.1], "iao_charge": 0.57, "iao_charge_in_the_clean_stack": 0.85}], "distances_across_the_defect_angstrom": {"Ga87–Ga83": 2.83, "Al84–Ga87": 3.1, "Al84–Al56": 3.1, "Al84–Ga83": 3.12, "Al56–Ga87": 3.29, "Al56–Ga83": 3.3}, "largest_move_of_a_host_atom_angstrom": {"within 5 Å": 0.17, "beyond": 0.05}, "hirshfeld_spins": {"Al56": 0.2, "Al84": 0.13, "Ga83": 0.12, "Ga87": 0.1}, "hyperfine_couplings_MHz": [{"atom": "Ga83", "isotope": "Ga-69", "isotropic": 774.6, "principal_values": [744.4, 745.3, 834.1]}, {"atom": "Ga87", "isotope": "Ga-69", "isotropic": 414.1, "principal_values": [388.3, 392.8, 461.3]}, {"atom": "Al56", "isotope": "Al-27", "isotropic": 284.7, "principal_values": [262.9, 264.4, 326.7]}, {"atom": "Al84", "isotope": "Al-27", "isotropic": 128.3, "principal_values": [116.4, 117.6, 150.8]}], "localised_orbitals": [{"eV": 0.0, "spin": "up", "filling": 1.0, "share_on_the_near_atoms": 0.48, "largest_shares": {"H155": 0.09, "Ga83": 0.07, "Ga87": 0.06, "Al84": 0.06}}, {"eV": 0.29, "spin": "down", "filling": 1.0, "share_on_the_near_atoms": 0.77, "largest_shares": {"Ga87": 0.13, "Ga83": 0.13, "Al84": 0.1, "Al56": 0.07}}, {"eV": 2.78, "spin": "up", "filling": 1.0, "share_on_the_near_atoms": 0.83, "largest_shares": {"Al56": 0.19, "Ga83": 0.13, "Al84": 0.12, "Ga87": 0.1}}, {"eV": 4.19, "spin": "down", "filling": 0.0, "share_on_the_near_atoms": 0.69, "largest_shares": {"Al56": 0.15, "Ga83": 0.13, "Al84": 0.1, "Ga87": 0.07}}, {"eV": 4.22, "spin": "up", "filling": 0.0, "share_on_the_near_atoms": 0.5, "largest_shares": {"Ga87": 0.12, "Ga83": 0.1, "Al84": 0.05, "N65": 0.04}}, {"eV": 4.29, "spin": "down", "filling": 0.0, "share_on_the_near_atoms": 0.46, "largest_shares": {"Ga87": 0.11, "Ga83": 0.07, "Al84": 0.05, "Al56": 0.05}}], "included_correction_for_periodic_images_eV": 0.0, "near_atoms_angstrom": {"Al84": [-1.28, 1.24, 0.59], "Ga87": [1.68, 0.34, 0.77], "Ga83": [-0.27, -1.71, 0.78], "Al56": [-0.07, 0.05, -2.0], "N99": [-1.21, 1.18, 2.53], "N65": [-2.1, -2.22, 0.06], "N38": [-0.4, -1.77, -2.49], "N74": [2.16, 2.2, 0.11], "N42": [1.72, 0.46, -2.52], "N66": [-3.02, 0.72, 0.01], "N72": [-0.83, 3.0, 0.09], "N68": [0.94, -3.08, 0.04], "N73": [3.12, -0.8, 0.07], "N39": [-1.37, 1.26, -2.65], "N102": [1.74, 0.44, 2.73], "N98": [-0.34, -1.81, 2.78], "Al116": [0.02, -0.04, 3.38]}}, "change of HSE06's formation energy in a cell of twice the area, eV": -0.02}, {"charge": "−1", "formation_energy_eV": {"HSE06": 8.68, "HISS": 9.72, "r²SCAN": 8.27}, "in_HSE06": {"net_spin_moment_mu_B": 0, "atoms": [{"atom": "Al84", "bonds_angstrom": {"N72": 1.909, "N66": 1.933, "N99": 2.029, "Al56": 2.803}, "bond_angles_degrees": [95.2, 97.7, 102.0, 104.0, 112.7, 144.4], "iao_charge": 0.74, "iao_charge_in_the_clean_stack": 1.07}, {"atom": "Al56", "bonds_angstrom": {"N39": 1.924, "N42": 1.957, "N38": 1.972, "Al84": 2.803}, "bond_angles_degrees": [81.9, 101.3, 111.4, 112.4, 124.0, 124.1], "iao_charge": 0.71, "iao_charge_in_the_clean_stack": 1.07}, {"atom": "Ga87", "bonds_angstrom": {"N73": 1.987, "N102": 1.991, "N74": 2.092, "Ga83": 2.634}, "bond_angles_degrees": [96.0, 97.7, 101.4, 102.1, 112.0, 146.2], "iao_charge": 0.54, "iao_charge_in_the_clean_stack": 0.85}, {"atom": "Ga83", "bonds_angstrom": {"N68": 1.983, "N98": 2.027, "N65": 2.108, "Ga87": 2.634}, "bond_angles_degrees": [96.9, 97.9, 101.4, 104.6, 112.3, 142.8], "iao_charge": 0.52, "iao_charge_in_the_clean_stack": 0.85}], "distances_across_the_defect_angstrom": {"Ga87–Ga83": 2.63, "Al84–Al56": 2.8, "Al84–Ga87": 3.07, "Al84–Ga83": 3.1, "Al56–Ga87": 3.23, "Al56–Ga83": 3.25}, "new_bonds_angstrom": {"Al56–Al84": 2.8, "Ga83–Ga87": 2.63}, "largest_move_of_a_host_atom_angstrom": {"within 5 Å": 0.3, "beyond": 0.2}, "localised_orbitals": [{"eV": 0.43, "spin": "both", "filling": 1.0, "share_on_the_near_atoms": 0.71, "largest_shares": {"Ga87": 0.1, "Ga83": 0.1, "Al84": 0.09, "Al56": 0.08}}, {"eV": 3.15, "spin": "both", "filling": 1.0, "share_on_the_near_atoms": 0.83, "largest_shares": {"Al56": 0.19, "Al84": 0.15, "Ga83": 0.12, "Ga87": 0.1}}, {"eV": 4.95, "spin": "both", "filling": 0.0, "share_on_the_near_atoms": 0.36, "largest_shares": {"Ga142": 0.08, "Ga87": 0.07, "Ga83": 0.07, "Al84": 0.05}}], "included_correction_for_periodic_images_eV": 0.12, "near_atoms_angstrom": {"Al84": [-1.26, 1.2, 0.43], "Ga87": [1.63, 0.23, 0.79], "Ga83": [-0.18, -1.69, 0.81], "Al56": [-0.15, 0.11, -1.9], "N99": [-1.2, 1.14, 2.46], "N74": [2.12, 2.15, 0.12], "N65": [-2.08, -2.21, 0.07], "N42": [1.68, 0.45, -2.51], "N38": [-0.41, -1.75, -2.48], "N72": [-0.86, 3.03, 0.08], "N66": [-3.08, 0.72, 0.0], "N73": [3.14, -0.84, 0.06], "N68": [0.95, -3.13, 0.03], "N102": [1.74, 0.43, 2.76], "N39": [-1.43, 1.29, -2.73], "Al116": [0.02, -0.06, 3.36], "N98": [-0.35, -1.84, 2.82]}}, "change of HSE06's formation energy in a cell of twice the area, eV": -0.02, "higher_forms_without_the_electronic_search": {"r²SCAN": [{"eV_higher": 0.06, "net_spin_moment_mu_B": 0, "new_bonds_angstrom": {"Al56–Al84": 2.82, "Ga83–Ga87": 2.62}}, {"eV_higher": 0.1, "net_spin_moment_mu_B": 2, "new_bonds_angstrom": {"Ga83–Al84": 2.82}}, {"eV_higher": 0.22, "net_spin_moment_mu_B": 0, "new_bonds_angstrom": {"Al56–Ga83": 2.81, "Al84–Ga87": 2.68}}]}}], "charges_tried_and_not_held": {"HSE06": {"−2": "the charge or a change of bonds went elsewhere in the stack"}, "r²SCAN": {"−4": "the charge or a change of bonds went elsewhere in the stack"}}, "agreement_of_the_functionals": {"formation_energies_of_one_sign": "4 of 5"}, "run_times": ["r²SCAN relaxation in our DFT code, 23 runs (265 to 266 atoms): 43 to 2,484 s each on 16 vCPUs (AMD EPYC, Intel Xeon, Intel Xeon Platinum 8259CL).", "search of the defect's forms with the learned potential PET-MAD, 2 runs (265 atoms): 273 to 285 s each on 16 vCPUs (AMD EPYC).", "r²SCAN single point with a search for lower states in our DFT code (266 atoms): 146 s on 16 vCPUs (AMD EPYC).", "r²SCAN rough single points on the proposed forms in our DFT code, 4 runs (265 atoms): 118 to 183 s each on 16 vCPUs (AMD EPYC 9755, Intel Xeon, Intel Xeon 6975P-C).", "r²SCAN relaxation in our DFT code, 26 runs (265 to 266 atoms): 12 to 30 s each on one H100.", "relaxations with a learned potential, and not DFT, 11 runs (265 atoms): 6 to 12 s each on one shared H100.", "r²SCAN single point with a search for lower states in our DFT code, 11 runs (265 atoms): 12 to 20 s each on one H100.", "HSE06 relaxation in our DFT code, 23 runs (265 to 531 atoms): 16 to 86 s each on one H100.", "HSE06 single point with a search for lower states in our DFT code (266 atoms): 35 s on one H200.", "HSE06 single point with a search for lower states in our DFT code, 18 runs (265 atoms): 37 to 69 s each on one H100.", "HISS single point with a search for lower states in our DFT code, 6 runs (265 to 266 atoms): 53 to 73 s each on one H100.", "TASK single point with a search for lower states in our DFT code, 5 runs (265 atoms): 16 to 28 s each on one H100.", "TASK single point with a search for lower states in our DFT code (266 atoms): 122 s on 16 vCPUs (AMD EPYC).", "HSE06 relaxation in our DFT code (532 atoms): 41 s on one H200."]}